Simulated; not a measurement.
{"formula": "HfTiMnIr", "space_group": "F-43m", "property": "relaxed structure and formation energy", "method": {"name": "r²SCAN", "program": "dft", "known_error": "On alloys and other crystals with few anions or none in our tests, it missed measured formation enthalpies by 0.05 eV per atom and volumes by 1.5% on average. Its competing phases and elements may have used any of our builds. Put on one zero, their energies agreed within 0.13 meV per atom in nine of ten, but about one magnetic run in fifty ended in another state."}, "notes": ["A learned potential took the relaxation's first steps, and DFT finished it. No distortion of lower symmetry was looked for, except any that an order of spins or orbitals brings, so the crystal may be unstable against one.", "In our tests the cohesive energies of 22 transition metals missed by 0.4 eV per atom on average, and a compound carries its elements' errors in proportion.", "The states at the Fermi level are averaged over about 0.1 eV.", "Our list of phases has no other structure of this formula, so none was compared."], "structure": {"cell": {"a": 6.248}, "sites": [["Hf", "4a", 0, 0, 0], ["Ti", "4b", 0.5, 0.5, 0.5], ["Mn", "4c", 0.25, 0.25, 0.25], ["Ir", "4d", 0.75, 0.75, 0.75]], "relaxed_in": "r²SCAN", "before_relaxation": {"source": "a calculated one from the Alexandria database", "space_group": "F-43m", "cell": {"a": 6.275}, "sites": [["Hf", "4a", 0, 0, 0], ["Ti", "4b", 0.5, 0.5, 0.5], ["Mn", "4c", 0.25, 0.25, 0.25], ["Ir", "4d", 0.75, 0.75, 0.75]]}}, "values": {"formation_energy_eV_per_atom": -0.609, "energy_above_hull_meV_per_atom": 60, "cohesive_energy_eV_per_atom": 5.96, "band_gap_eV": 0.0, "states_at_fermi_level_per_eV_per_atom": 0.17, "unenhanced_sommerfeld_coefficient_mJ_per_K2_per_mol_of_atoms": 0.41, "density_g_per_cm3": 12.89, "volume_Å3_per_atom": 15.24, "magnetic_order": "none", "formation_energy_with_spin_orbit_eV_per_atom": -0.619, "band_gap_with_spin_orbit_eV": 0.0, "states_at_fermi_level_with_spin_orbit_per_eV_per_atom": 0.17, "dimensions_of_bonding": 3, "is_polar": false, "nearest_neighbours_Å": {"Hf–Ir": 2.71, "Hf–Mn": 2.71, "Ti–Mn": 2.71}, "neighbours": {"Hf": "4 Mn at 2.71 Å, 4 Ir at 2.71 Å and 6 Ti at 3.12 Å", "Ti": "4 Mn at 2.71 Å, 4 Ir at 2.71 Å and 6 Hf at 3.12 Å", "Mn": "4 Ti at 2.71 Å, 4 Hf at 2.71 Å and 6 Ir at 3.12 Å", "Ir": "4 Hf at 2.71 Å, 4 Ti at 2.71 Å and 6 Mn at 3.12 Å"}, "lowest_mixture_of_other_formulas": [{"formula": "Hf2Mn3Ir", "space_group": "R-3m", "share_of_atoms": 0.375, "formation_energy_eV_per_atom": -0.49, "structure_is_from": "Alexandria"}, {"formula": "HfTiIr", "space_group": "Imma", "share_of_atoms": 0.375, "formation_energy_eV_per_atom": -0.841, "structure_is_from": "Alexandria"}, {"formula": "Ti2MnIr", "space_group": "Fm-3m", "share_of_atoms": 0.25, "formation_energy_eV_per_atom": -0.682, "structure_is_from": "the Materials Project"}], "energy_above_that_mixture_meV_per_atom": 60}, "notes_on_the_results": {"notes": ["The values with spin–orbit coupling rest on a further run, with no atom moved. All the others leave it out. The states vary steeply with energy near the Fermi level, so their average can be far from the density at that level itself.", "The hull is built from a list of measured and predicted phases of these elements, in the same method. Most of those were relaxed by a learned potential and then loosely by DFT, which in a few left the potential's cell as it was. Where a further search of such a phase's structure and magnetic order ended lower and lowers the hull, that result counts.", "The formation energy is relative to hcp Hf, ω-Ti (lower in r²SCAN than its usual form), antiferromagnetic δ-Mn (lower in r²SCAN than its usual form) and fcc Ir.", "This is the lowest state found from five collinear starts. With the two compared states relaxed and with the full k-points, this state lies 190 meV per Mn below the state whose large Mn spins are parallel.", "Its electrons could fill whole bands, but these overlap the next by at least 0.78 eV."]}, "run_times": {"relaxation_and_ground_state": ["The learned potential PET-OMat, first guess at the structure, which DFT may not use (4 atoms): 5 s on 4 vCPUs (Intel Xeon).", "r²SCAN single point, 2 runs (4 atoms, spin-polarised): 12 s (5×5×5 k-mesh) and 17 s (8×8×8 k-mesh, light settings) on 4 vCPUs (AMD EPYC).", "r²SCAN relaxation, 4 runs (4 atoms): from 15 s (9×9×9 k-mesh, spin-polarised, 4 steps) to 22 s (15×15×15 k-mesh, 4 steps) on 4 vCPUs (AMD EPYC), summing to 73 s.", "r²SCAN relaxation (4 atoms, 15×15×15 k-mesh, spin-polarised, 5 steps): 19 s on 16 vCPUs (AMD EPYC).", "r²SCAN single point, 9 runs (light settings): from 6 s (4 atoms, 8×8×8 k-mesh) to 51 s (16 atoms, 128 k-points, spin-polarised) on 4 vCPUs (AMD EPYC), summing to 3.2 min.", "r²SCAN single point with band energies (4 atoms, 9×9×9 k-mesh, bands at 132 k-points): 11 s on 4 vCPUs (AMD EPYC).", "r²SCAN single point with density of states (4 atoms, 13×13×13 k-mesh): 13 s on 4 vCPUs (AMD EPYC).", "r²SCAN+SOC single point with density of states (4 atoms, 13×13×13 k-mesh): 13 s on 16 vCPUs (AMD EPYC).", "Together these used 30 vCPU-minutes."]}}